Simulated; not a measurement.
{"formula": "V2O3(SeO4)2", "space_group": "C2/c", "property": "point defect", "of": {"defect": "Cl on O's site", "site": ["O", "8f", 0.1514, 0.1157, 0.9113]}, "method": {"name": "r²SCAN supercell at one k-point, searched from several starting structures in PBEsol, relaxed in VASP, given its energies by single points in our DFT code, corrected for its size, and set against HSE06's band edges", "program": "VASP 6.6.1 for the supercells' structures, with our DFT code for their energies, our DFT code for the band edges and the permittivity, and pydefect 0.10.1 for the correction", "known_error": "Twenty donors' levels were 0.15 eV from measured ones on average, but the seven deeper than 0.1 eV were 0.4 off and the worst 1.4; formation energies were 0.5 eV off for Schottky and Frenkel pairs, nearly all in halides, and a like calculation of neutral oxygen vacancies was 0.8 eV off. All those tests but the oxygen vacancies' had VASP's energies for the supercells, and not our DFT code's. The cells weren't relaxed again in our DFT code, which would usually change the energies only slightly. A capture's relaxation and emission peak are more sensitive to that."}, "notes": ["Only the nearest neighbours are listed, so longer bonds may be left out. In such a compound of V, HSE06's gap may be too wide as well as too narrow, and the levels' depths err with it. The edges' error also passes into the formation energies of charged states, and of those with a shallow or localised carrier.", "The remaining notes are on the crystal's structure and ground state.", "In our tests on thirteen oxides of pentavalent V, the gap in r²SCAN was from 13% narrower than the measured one to 30% wider, and more often wider."], "caution": "Some of these results are doubtful; see the notes after them.", "structure": {"cell": {"a": 15.398, "b": 5.567, "c": 9.815, "beta": 111.54}, "sites": [["V", "8f", 0.1214, 0.0863, 0.2933], ["Se", "8f", 0.1467, 0.3647, 0.5995], ["O", "4e", 0, 0.1123, 0.25], ["O", "8f", 0.0909, 0.4059, 0.1254], ["O", "8f", 0.0956, 0.1095, 0.6181], ["O", "8f", 0.1474, 0.3634, 0.4306], ["O", "8f", 0.1514, 0.1157, 0.9113], ["O", "8f", 0.2445, 0.151, 0.2805]], "relaxed_in": "r²SCAN", "starting_structure": "a calculated one from the Materials Project"}, "values": {"host_band_gap_eV": 3.74, "stable_charges": [1, 0, -1], "transition_levels": [{"charges": "+1/0", "above_valence_band_eV": 2.52, "below_conduction_band_eV": 1.22}, {"charges": "0/-1", "above_valence_band_eV": 3.03, "below_conduction_band_eV": 0.71}], "formation_energy_with_fermi_level_at_valence_band_top_eV": {"+1": -0.09, "0": 2.43, "-1": 5.46}, "formation_energy_with_fermi_level_in_mid_gap_eV": 1.78, "growth_for_these_energies": {"chemical_potentials_from_elements_at_0_K_eV": {"Cl": -1.2, "O": 0.0}, "in_equilibrium_with": ["the phases into which the crystal would decompose, in its place", "Cl₂ gas at 1000 K and 1 bar"]}, "unpaired_electrons": {"+1": 0, "0": 1, "-1": 0}, "capture_of_a_carrier": {"charge_before": 0, "captures": "hole", "zero_phonon_line_eV": 2.52, "relaxation_energy_eV": 0.65, "mean_phonon_energy_meV": 86, "huang_rhys_factor": null, "classical_barrier_to_nonradiative_capture_eV": null, "emission_peak_if_radiative_eV": 1.87, "emission_width_at_300_K_eV": 0.58}}, "ground_state": {"method": "r²SCAN", "program": "our DFT code", "energy_above_hull_meV_per_atom": 28, "magnetic_order": "none"}, "notes_on_the_results": {"notes": ["Charges from +1 to −1 were calculated, in a supercell of 90 atoms whose images lie 9.8 Å apart. There, at one mean-value k-point, away from Γ, VASP relaxed 13 defect structures with PBEsol, and then, with r²SCAN, the best at each charge that the defect held. A relaxation stops, often at its first step in the second functional, once it is predicted to gain under 4 meV more in the first or 8 meV in the second, and that gain is counted. One that runs out of steps may have up to 50 meV left. The size correction (after Kumagai and Oba) uses a static permittivity of 7.6 to 17.9 by axis. Of three sites it is on the one that is lowest at a charge of +1, by 0.36 and 0.79 eV in PBEsol. Its other charges were started only there, and on another site its levels may differ. Of the six sites that O has, only three were calculated.", "Aligned by the mean electrostatic potential, HSE06's valence-band top lies 0.77 eV below r²SCAN's, and its conduction-band bottom 0.55 eV above r²SCAN's, whose gap is 2.41 eV with the supercell's settings. Unless it is said below, a deep level stays put while those edges move, so its depth changes by that edge's shift.", "The formation energies and levels are from single points in our DFT code with r²SCAN, at the same k-point, on the structures that VASP relaxed: the perfect cell's and the defect's at charges of +1, 0 and −1. The elements' energies are our DFT code's too, as the chemical potentials are. The structures, the spins, the orbitals that decide which states count and the relaxation that follows a capture are VASP's. So are r²SCAN's own gap and band edges above, and the energy by which the perfect crystal traps a carrier, which therefore compares only roughly with the energies here.", "At a charge of +1, it has 1 V at 2.13 Å, where O had 1 V at 1.56 Å, and lies 0.3 Å off the site. At a charge of 0, with one unpaired electron and 82% of the atoms' spin on one V, it has 1 V at 2.17 Å, where O had 1 V at 1.56 Å, and lies 0.3 Å off the site. At a charge of −1, it has 1 V at 2.27 Å, where O had 1 V at 1.56 Å, and lies 0.4 Å off the site.", "By these energies the crystal can't form from O₂ at 1000 K and 1 bar (−1.10 eV for O), so, of the growths that its competing phases allow, the one that needs the least of that gas is taken, whether or not it is the best. These energies put the crystal 24 meV per atom above its competing phases of other formulas, which is within the functional's error, so it is taken as level with them, which narrows the chemical potentials' range or fixes them.", "At a charge of 0 the defect can capture a hole from the valence-band top, which frees 2.52 eV. The atoms then move, by 1.4 amu^½ Å in mass-weighted distance, and give 0.65 eV to phonons, so the emission peaks at 1.87 eV. Of that relaxation, 0.29 eV is the correction for the cell's size, mostly for the ions' polarisation beyond it. The motion and its forces are only those within the cell. By the forces that set off that motion, the phonons' mean energy is 86 meV. That makes the band 0.56 eV wide at half its height in the cold, and 0.58 eV at 300 K. The classical barrier to capture and the Huang–Rhys factor are too sensitive to the small forces that were left on the initial structure to be given. Any error in HSE06's gap passes into these energies. Stiff modes rule the phonons' mean energy, so a Huang–Rhys factor made from it would be a lower bound. The hole is taken from its band's edge, though by this method it first traps itself in this crystal, by 0.67 eV, which would lower the zero-phonon line by as much. In our tests in GaN, this method's emission peaks were 0.15 to 0.9 eV too low.", "At a charge of −1 the extra electrons spread widely from each of the search's usual starting structures that settled in PBEsol, whose conduction band lies too low. So three distorted starting structures were relaxed again at a k-point where that band lies 0.16 eV higher. The lowest structure that kept those electrons localised was relaxed in r²SCAN at the usual k-point, and kept them there too.", "With the Fermi level less than 0.09 eV above the valence-band top its energy is below zero, so it would form until it had pushed the Fermi level back. The supercell's shape and volume were held, and the strain around this Cl reaches its images, so the formation energies may be too high or too low."]}, "run_times": {"this_property": ["Our DFT code, r²SCAN single point, 5 runs: from 16 s (30 atoms, 30 k-points) to 2.1 min (90 atoms, 1 k-point, spin-polarised) on 4 vCPUs (Intel Xeon), summing to 5.8 min.", "Our DFT code, HSE06 single point with band energies (30 atoms, 30 k-points, bands at 2 k-points): 4.3 min on 16 vCPUs (AMD EPYC).", "Our DFT code, r²SCAN single point with band energies (30 atoms, 60 k-points, bands at 4 k-points): 10 s on 16 vCPUs (AMD EPYC).", "Our DFT code, r²SCAN DFPT Γ-point phonons, permittivity and Born charges with their ground state (30 atoms, 36 k-points, further k-points of its own for the field's response): 6 s on one H100 GPU.", "pydefect, finite-size charge corrections, 15 runs: 2 to 4 s each on 4 vCPUs, summing to 38 s.", "Its runs, timed or not, include those on the perfect crystal, and any on an element, but not those behind its hull of competing phases."]}}